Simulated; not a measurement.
{"property": "XPS core-level shifts at a defect", "host": "4H-SiC", "formula": "SiC", "space_group": "P6_3mc", "defect": "an interstitial O next to an interstitial O", "symbol": "O_i–O_i(0)", "charge": 0, "series": ["Core-level shifts of O in 4H-SiC", "Core-level shifts of the host's atoms around an interstitial guest next to an interstitial O in 4H-SiC"], "method": "Every value is calculated by DFT, and not measured, in the plane-wave PAW program VASP 6.6.1. The cell has 160 sites, on a lattice from r²SCAN in our DFT code, with one mean-value k-point, a cutoff of 410 eV and the PAW files C, O and Si_GW. The start is the lowest state of this charge in an earlier search of many sites, shapes and spins, in r²SCAN and HSE06. Its relaxation is in the meta-GGA r²SCAN, as a closed shell. That state's bonds, charges and core levels are used to choose at most three atoms, within 5.5 Å of the defect. On that structure, r²SCAN, the screened hybrid HSE06 and the GGA PBEsol give each one's binding energy as the difference of two total energies (ΔSCF), without and with a whole core hole. Its electron leaves the cell, the valence electrons relax, and the atoms and the other core electrons are held. The hole has no spin, and there is no spin–orbit coupling. Such an energy holds a constant of the PAW file, so only its shift is given, from a reference in the same supercell. Our own code aligns each cell with the perfect one by its far atoms' core levels, and takes out the potential of a charged defect's images, as Kumagai and Oba's point charges (Phys. Rev. B 89, 195205) in the crystal's calculated static permittivity. Bader charges are from critic2, with the smooth valence density summed in the whole density's basins, so they can differ from all-electron ones. The warm-ups start from neutral atoms' density, which in a charged cell draws a harmless warning from VASP's mixer (BRMIX).", "definitions": "A positive shift is to a higher binding energy. It's that between two peaks of one sample, with one Fermi level, in the limit of few defects. A defect that moves the Fermi level also moves all the peaks together, which isn't counted. A charged defect's own potential is counted, with no screening by free carriers or by a nearby defect of the other sign. The initial-state part is from the Kohn–Sham core level in the ground state, and the screening part is the rest, which is negative where the electrons screen the hole better than at the reference. The final state is the one that an SCF with a closed shell reached, and there are no satellites, widths or intensities. Few atoms lie beside a dilute defect, so a shift doesn't show that its peak could be seen. A small v is a vacancy.", "lab_check": "This method missed its lab check, whose mark was a mean miss of 25%. On 36 shifts of a host's atom with one or two known bonds changed, r²SCAN's mean miss was 0.63 eV, or 56% of the measured shifts' mean size (59% in HSE06 and 52% in PBEsol). Of the 34 that were measured at 0.3 eV or more, it gave 33 the right sign and 1 almost no shift, but it gave the smaller shift of Si–H in silicon the wrong sign. All are lines of O, C, Si, Ge or As, so no metal's line was checked, and none was measured at a lone defect in a bulk crystal. They are of the same bond at a surface, at an interface or in a film, where its strain, screening and charge differ. Our shift was too large in 13 of the 14 where our defect was charged (mostly O–H), and too small in 15 of the 22 where it was neutral. On 6 shifts between two forms of a guest, mostly in heavily doped or implanted samples, r²SCAN's mean miss was 2.55 eV (89%), with every sign right. Most of that miss is from two shifts in SiO₂ between forms of opposite charge, which it made about 2.5 times too large.", "known_error": "In our tests in r²SCAN, a cell about twice as large moved 35 shifts at 16 charged defects by a mean 0.02 eV (1.5% of their mean size) and at most 0.08, and 12 shifts at 6 neutral ones by a mean 0.04 eV (6%) and at most 0.15, at a deep defect in silicon. A cutoff of 600 eV with harder PAW files for the light elements moved 20 shifts by a mean 0.01 eV (0.7%). Like atoms' core levels in the perfect cells differ by up to 0.04 eV, and mostly by under 0.01, so a shift of under 0.1 eV means little. Searching 61 defects again, with three times the random moves, found a lower state at 7 of their 183 stable charges (4%).", "lines": [{"line": "O 1s", "atom": "O1", "which": "the defect's own O", "neighbours_in_r²SCAN": "1 C at 1.40 Å and 1 Si at 1.74 Å", "Bader_charge_in_r²SCAN_e": -1.44, "against": "the line of O_C(+2) in the same crystal", "shift_eV": {"r²SCAN": -2.63, "HSE06": -2.61, "PBEsol": -2.34}, "agreement_between_methods": "The three methods agree on the sign. They span 0.29 eV, or 11% of their mean size.", "parts_in_r²SCAN_eV": {"initial_state": -3.41, "screening": 0.78}, "alignment_and_images_included_in_r²SCAN_eV": -0.57, "reference_sites_in_r²SCAN": [{"neighbours": "4 Si at 2.00 to 2.02 Å", "Bader_charge_e": -1.66}]}, {"line": "O 1s", "atom": "O2", "which": "the defect's own O", "neighbours_in_r²SCAN": "1 C at 1.42 Å and 2 Si at 1.69 to 1.90 Å", "Bader_charge_in_r²SCAN_e": -1.48, "against": "the line of O_C(+2) in the same crystal", "shift_eV": {"r²SCAN": -1.18, "HSE06": -1.16, "PBEsol": -1.02}, "agreement_between_methods": "The three methods agree on the sign. They span 0.16 eV, or 14% of their mean size.", "parts_in_r²SCAN_eV": {"initial_state": -2.03, "screening": 0.85}, "alignment_and_images_included_in_r²SCAN_eV": -0.57, "reference_sites_in_r²SCAN": [{"neighbours": "4 Si at 2.00 to 2.02 Å", "Bader_charge_e": -1.66}]}, {"line": "C 1s", "atom": "C3", "which": "the C whose bonds the defect changes most, or one of several such, which is on or near a site of its own, 1.4 Å from the nearest part of the defect", "neighbours_in_r²SCAN": "2 O at 1.40 to 1.42 Å and 2 Si at 1.85 Å", "Bader_charge_in_r²SCAN_e": -0.28, "against": "the line of C on the same kind of site in the perfect crystal", "shift_eV": {"r²SCAN": 3.24, "HSE06": 3.23, "PBEsol": 3.09}, "shift_from_the_mean_line_of_all_its_sites_eV": {"r²SCAN": 3.21, "HSE06": 3.2, "PBEsol": 3.06}, "agreement_between_methods": "The three methods agree on the sign. They span 0.15 eV, or 5% of their mean size.", "parts_in_r²SCAN_eV": {"initial_state": 2.69, "screening": 0.55}, "alignment_and_images_included_in_r²SCAN_eV": 0.1, "reference_sites_in_r²SCAN": [{"is_this_atom's": true, "share": 0.5, "neighbours": "4 Si at 1.88 to 1.90 Å", "Bader_charge_e": -2.73, "shift_from_the_mean_eV": -0.03}, {"share": 0.5, "neighbours": "4 Si at 1.89 Å", "Bader_charge_e": -2.73, "shift_from_the_mean_eV": 0.03}]}], "structure_in_r²SCAN": {"shape": "One O lies between the sites, with 1 C at 1.40 Å and 1 Si at 1.74 Å. One O lies 0.76 Å from a 4-fold site of C, with 1 C at 1.42 Å and 2 Si at 1.69 to 1.90 Å. Those two atoms are 2.10 Å apart. Of the host's other atoms, these have drawn apart: C–Si from 1.88 to 2.71 Å. The site of C that holds C and O is of kind 1 of 2, which has 4 Si at 1.88 to 1.90 Å in the perfect crystal.", "largest_force_eV_per_Å": 0.02, "triplet_above_the_closed_shell_at_this_structure_and_k_point_eV": 2.9, "nearest_and_most_shifted_atoms": {"columns": "atom, x, y and z (Å from the defect's middle), Bader charge (e), and initial-state shift (eV; C 1s, O 1s and Si 2p) from its own site in the perfect crystal, or for one of the defect's own atoms from its reference", "rows": ["O1 -0.007 -0.997 -0.328 -1.44 -3.41", "O2 0.007 0.997 0.328 -1.48 -2.03", "C3 -0.003 -0.312 0.889 -0.28 +2.69", "Si4 0.006 2.370 1.309 +2.84 +0.61", "Si5 -0.004 0.336 -1.451 +2.86 +0.60", "Si6 1.509 -2.260 -1.167 +2.74 +0.09", "Si7 -1.524 -2.267 -1.172 +2.73 +0.10", "C8 -1.622 -0.510 -1.973 -2.71 -0.44", "C9 1.613 -0.508 -1.973 -2.71 -0.44", "C10 1.615 -2.442 0.746 -2.69 -0.25", "C11 -1.629 -2.453 0.743 -2.69 -0.22", "Si12 -1.700 -0.744 1.476 +2.74 -0.25", "Si13 1.691 -0.738 1.481 +2.74 -0.26", "C14 -0.002 2.158 -1.917 -2.71 -0.14", "C15 -1.561 3.067 0.676 -2.75 -0.01", "C16 1.570 3.081 0.674 -2.74 +0.03", "C17 0.002 2.077 3.156 -2.72 +0.51", "C18 3.041 0.319 0.696 -2.71 +0.35", "C19 -3.049 0.312 0.693 -2.71 +0.33"]}, "references": {"O_C(+2)": "One O lies on a 4-fold site of C, with 4 Si at 2.00 to 2.02 Å. The site of C that holds O is of kind 1 of 2, which has 4 Si at 1.88 to 1.90 Å in the perfect crystal."}, "primitive_cell_Å": ["3.0779 0.0000 0.0000", "-1.5390 2.6655 0.0000", "0.0000 0.0000 10.0772"], "supercell_matrix": [[0, 4, 0], [2, -1, -1], [-5, -2, 0]], "nearest_image_Å": 12.3}, "run_times": ["r²SCAN relaxation in VASP, with core levels and a triplet's single point, 2 runs (160 to 162 atoms): 441 to 726 s each on 16 vCPUs (AMD EPYC, Intel Xeon).", "r²SCAN relaxation of the perfect cell in VASP, with core levels and Bader charges (160 atoms): 369 s on 16 vCPUs (AMD EPYC).", "r²SCAN single point in VASP, and its Bader charges in critic2, 3 runs (160 to 162 atoms): 228 to 310 s each on 16 vCPUs (AMD EPYC).", "r²SCAN single points without a core hole and with each, in VASP, from a semilocal warm-up, 3 runs (160 to 162 atoms): 382 to 752 s each on 16 vCPUs (AMD EPYC, Intel Xeon).", "HSE06 single point without a core hole, in VASP, from a semilocal warm-up, 3 runs (160 to 162 atoms): 651 to 744 s each on 16 vCPUs (AMD EPYC, Intel Xeon).", "HSE06 single point with a core hole, in VASP, from a semilocal warm-up, 6 runs (160 to 162 atoms): 553 to 757 s each on 16 vCPUs (AMD EPYC).", "PBEsol single points without a core hole and with each, in VASP, from a semilocal warm-up, 3 runs (160 to 162 atoms): 113 to 384 s each on 16 vCPUs (AMD EPYC).", "PBEsol single point without a core hole, in VASP, from a semilocal warm-up (160 atoms): 72 s on 16 vCPUs (AMD EPYC)."]}